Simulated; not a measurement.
{"formula": "C11H8FNO", "space_group": "P-1", "property": "relaxed structure and formation energy", "method": {"name": "r²SCAN+rVV10", "program": "dft", "known_error": "On molecular and organic crystals with hydrogen in our tests, none with a Hubbard U, it put 14 formation energies 0.1 eV per atom below their measured enthalpies, and made volumes 5% too small, on average. Its competing phases and elements may have used any of our builds. Put on one zero, their energies agreed within 0.13 meV per atom in nine of ten, but about one magnetic run in fifty ended in another state."}, "notes": ["The hull is built from a list of measured and predicted phases of these elements, in the same method. Most of those were relaxed by a learned potential and then loosely by DFT, which in a few left the potential's cell as it was.", "The formation energy leaves out zero-point energy, which matters with so much hydrogen, and in our tests those of compounds rich in N–H bonds lay 0.06 to 0.19 eV per atom below their measured enthalpies.", "The cohesive energy is relative to free atoms, and not to free molecules.", "An organic compound can lie far above the hull and still keep, since its bonds change only over high barriers.", "The groups are judged by their atoms' distances, and leave out bonds to metals.", "A label such as C1 counts that element's sites, in the structure's order.", "The formation energy is relative to graphite, H₂ molecules, O₂ molecules, N₂ molecules and F₂ molecules.", "Our list of phases has no other structure of this formula, so none was compared.", "In a crystal of molecules, the gap in r²SCAN+rVV10 was typically 35 to 45% narrower than by G₀W₀ in our tests."], "values": {"formation_energy_eV_per_atom": -0.175, "energy_above_hull_meV_per_atom": 262, "cohesive_energy_eV_per_atom": 5.27, "band_gap_eV": 2.73, "gap_is_direct": false, "least_direct_gap_eV": 2.83, "density_g_per_cm3": 1.53, "volume_Å3_per_atom": 9.32, "magnetic_order": "none", "covalent_groups_of_non_metals_per_formula_unit": {"C11H8FNO": 1}, "dimensions_of_bonding": 0, "is_polar": false, "nearest_neighbours_Å": {"H–N": 1.02, "C–H": 1.08, "C–O": 1.24, "C–N": 1.34, "C–F": 1.35, "C–C": 1.38}, "neighbours": {"C1, C3, C4, C5, C7 and C11": "1 H at 1.08 Å and 2 C at 1.38 to 1.40 Å (C–C–C 107 to 121°)", "C2": "1 F at 1.35 Å and 2 C at 1.38 Å", "C6": "3 C (2 at 1.40 and 1 at 1.49 Å)", "C8": "1 N at 1.37 Å and 2 C at 1.40 and 1.43 Å", "C9": "1 O at 1.24 Å and 2 C at 1.43 and 1.49 Å", "C10": "1 H at 1.08 Å, 1 N at 1.34 Å and 1 C at 1.39 Å (N–C–C 109°)", "H1, H2, H3, H4, H5, H6 and H8": "1 C at 1.08 Å", "H7": "1 N at 1.02 Å, facing 1 O at 1.85 Å (N–H···O 152°)", "O": "1 C at 1.24 Å", "N": "1 H at 1.02 Å and 2 C at 1.34 and 1.37 Å (C–N–C 110°)", "F": "1 C at 1.35 Å"}, "lowest_mixture_of_other_formulas": [{"formula": "C", "share_of_atoms": 0.477}, {"formula": "NH4F", "space_group": "P-43m", "share_of_atoms": 0.273, "formation_energy_eV_per_atom": -0.962, "structure_is_from": "our own calculations"}, {"formula": "H2O", "space_group": "R-3", "share_of_atoms": 0.136, "formation_energy_eV_per_atom": -1.067, "structure_is_from": "the Materials Project"}, {"formula": "CH4", "space_group": "I-43m", "share_of_atoms": 0.114, "formation_energy_eV_per_atom": -0.258, "structure_is_from": "the Materials Project"}], "energy_above_that_mixture_meV_per_atom": 262}, "measured": ["Measured at an unlisted temperature: a = 3.896 Å, b = 10.705 Å, c = 11.142 Å, α = 99.17°, β = 95.95° and γ = 98.70° (Prakash et al., Acta Crystallographica E, 2012; COD 2235430). The relaxed volume is 8.8% smaller. In the measured cell, the relaxed fractional coordinates put every atom but H within 0.22 Å of its measured place, and every H within 0.35 Å. A measured place of H is often rough, above all where it was found with X-rays, which hardly see H and put it too near the atom that it is bonded to.", "Measured: volume 10.22 Å³/atom (293 K, diffraction)."], "structure": {"cell": {"a": 3.699, "b": 10.634, "c": 10.818, "alpha": 100.02, "beta": 95.02, "gamma": 99.68}, "sites": [["C", "2i", 0.0194, 0.3723, 0.3689], ["C", "2i", 0.0597, 0.8101, 0.5303], ["C", "2i", 0.0905, 0.3193, 0.4748], ["C", "2i", 0.126, 0.8272, 0.0158], ["C", "2i", 0.1414, 0.8458, 0.1474], ["C", "2i", 0.1913, 0.7037, 0.7403], ["C", "2i", 0.2763, 0.888, 0.6354], ["C", "2i", 0.244, 0.7101, 0.9743], ["C", "2i", 0.2691, 0.6412, 0.85], ["C", "2i", 0.268, 0.74, 0.1836], ["C", "2i", 0.3376, 0.8338, 0.7413], ["H", "2i", 0.0314, 0.8889, 0.9557], ["H", "2i", 0.0575, 0.9237, 0.2096], ["H", "2i", 0.1332, 0.4729, 0.3685], ["H", "2i", 0.2575, 0.3759, 0.56], ["H", "2i", 0.3182, 0.7169, 0.276], ["H", "2i", 0.393, 0.988, 0.6338], ["H", "2i", 0.4342, 0.578, 0.0831], ["H", "2i", 0.5071, 0.8931, 0.8246], ["O", "2i", 0.3486, 0.531, 0.8311], ["N", "2i", 0.325, 0.6596, 0.0798], ["F", "2i", 0.0086, 0.1373, 0.5725]], "relaxed_in": "r²SCAN+rVV10", "before_relaxation": {"source": "a measured one from the Crystallography Open Database", "space_group": "P-1", "cell": {"a": 3.896, "b": 10.705, "c": 11.142, "alpha": 99.17, "beta": 95.95, "gamma": 98.7}, "sites": [["C", "2i", 0.0269, 0.3747, 0.3553], ["C", "2i", 0.0325, 0.7996, 0.5385], ["C", "2i", 0.1022, 0.3258, 0.4605], ["C", "2i", 0.1206, 0.8274, 0.0153], ["C", "2i", 0.1455, 0.8469, 0.1423], ["C", "2i", 0.1761, 0.7023, 0.7471], ["C", "2i", 0.2374, 0.8782, 0.6364], ["C", "2i", 0.2406, 0.7139, 0.9768], ["C", "2i", 0.261, 0.6438, 0.8572], ["C", "2i", 0.2793, 0.746, 0.1796], ["C", "2i", 0.3059, 0.829, 0.742], ["H", "2i", 0.0382, 0.8808, 0.965], ["H", "2i", 0.0831, 0.9155, 0.1926], ["H", "2i", 0.113, 0.4601, 0.3531], ["H", "2i", 0.241, 0.3768, 0.529], ["H", "2i", 0.325, 0.7347, 0.2604], ["H", "2i", 0.3284, 0.9627, 0.6322], ["H", "2i", 0.4138, 0.5961, 0.0816], ["H", "2i", 0.4406, 0.8815, 0.8105], ["O", "2i", 0.3426, 0.5358, 0.8425], ["N", "2i", 0.3332, 0.6664, 0.0804], ["F", "2i", 0.0388, 0.1527, 0.5657]]}}, "notes_on_the_results": {"notes": ["DFT reaches this structure both by itself and after a learned potential has taken the relaxation's first steps. No distortion of lower symmetry was looked for, except any that an order of spins or orbitals brings, so the crystal may be unstable against one.", "Its volume ends 9% smaller than in the measured structure from which it began. The calculation leaves out thermal and zero-point expansion.", "The strongest bonds, judged by their lengths, form separate C₁₁H₈ONF groups, and the shortest contact between those is H–O at 1.85 Å. Between atoms other than H it is O–N at 2.79 Å.", "The NH₄F in the mixture lies 11 meV per atom below a measured form, which is in space group P6_3mc (COD 2107259).", "No moments survive from a start with parallel spins.", "The band gap is indirect, from Γ to a point near k = (0.45, −0.64, 0.31). The least direct gap lies at a point near k = (0, −0.28, 0.4). Here k is in the reciprocal axes of the conventional cell."]}, "run_times": {"relaxation_and_ground_state": ["The learned potential PET-MAD, first guess at the structure, which DFT may not use (44 atoms): 28 s on 4 vCPUs (AMD EPYC).", "r²SCAN+rVV10 single point, 2 runs (44 atoms, spin-polarised): 10 s (24 k-points) and 11 s (20 k-points) on 16 vCPUs (AMD EPYC).", "r²SCAN+rVV10 relaxation, 4 runs (44 atoms): from 6 s (24 k-points, 2 steps) to 35 s (20 k-points, 15 steps) on 16 vCPUs (AMD EPYC), summing to 82 s.", "r²SCAN+rVV10 single point with band energies, 2 runs (44 atoms, 24 k-points): 11 s (bands at 45 k-points) and 14 s (bands at 99 k-points) on 16 vCPUs (AMD EPYC).", "Together these used 36 vCPU-minutes."]}}